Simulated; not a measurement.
{"material": "amorphous Si₀.₇Ta₀.₃O₂.₁₅ on Ge", "family": "amorphous insulators on silicon, germanium and other cubic channels", "design": {"channel": "Ge", "host": "Si", "guest": "Ta", "share": 0.3, "nitrogen": 0}, "what": "one periodic stack of amorphous Si₀.₇Ta₀.₃O₂.₁₅ and Ge(001), with two interfaces", "formula": "Ta12Ge88O102Si28", "method": "A stack is periodic, with two abrupt interfaces on Ge(001), and has no native oxide, interlayer, hydrogen or fixed charge. The insulator has just enough extra anions to take the electrons of the faces' cut bonds. The insulator was melted and quenched between the faces by the learned potential PET-MAD, with every mass set to 25 u, under restraints that keep the channel whole, its back bonds free of anions, the anions apart and the film unpolarised. Then r²SCAN relaxed it for up to about eight steps at one k-point, with the channel's inner planes held, and lined up the two sides by the potentials at their atoms. The insulator's edges are medians over 6 cells of the glass alone, which PET-MAD quenched and r²SCAN relaxed. They are from PBE0 with 1/ε∞ of exact exchange, in one snapshot of PET-MAD's zero-point and 300 K vibrations. The channel's edges are HSE06's at r²SCAN's lattice, with the valence edge raised as spin–orbit coupling raises r²SCAN's. The code is our DFT code, but for the channel's lattice and spin–orbit shift and the glass's ε∞, which are VASP's.", "check_against_measurements": {"summary": "This method failed its check, against internal photoemission from one group on 12 channels and photoemission from seven groups on silicon. Between channels, a change in the insulator's conduction edge over the channel's valence edge was 0.68 eV off (root mean square), where 0.5 was allowed and predicting no change gives 0.70. A change of insulator was 0.69 eV off for electrons, against 0.64, and 0.87 for holes, against 0.92. Without silica, both were about twice as far off as predicting no change. Against internal photoemission, the conduction edges of insulators other than silica lay 0.5 eV too low on silicon, on average, and 0.5 eV too high on germanium. Barriers for holes were 0.7 eV too high on average, and Al₂O₃'s and HfO₂'s on silicon 0.9 to 2.3 eV too high. Nine of the alloy channels weren't compared, SiGe among them. The channel's gap, which the barrier for electrons subtracts, is unchecked, as are the density, the permittivity and the bonds.", "properties": {}}, "caveats": ["The potential feels no long-range field, and it sets where the ions near the interface end up, and so the interface's dipole. Melting eight pairs again in r²SCAN moved their mean barriers by up to 0.7 eV, and the standard errors leave that out.", "A stack has a gap if r²SCAN gives it over 0.3 eV at its one k-point. The others are averaged in, and the mean is unsound if they are the majority.", "By our own rule, a cell is partly crystallised if its cations' strongest Bragg peak is over half a perfect crystal's. Glassy ones have 0.15 to 0.4 of it, and some lie between.", "The hybrid's gaps of these glasses can miss those of real films by about 2 eV either way. Silica's is 9.9 eV against a measured 8.9 (Afanas'ev and Stesmans, 2000)."], "this_stack": {"electron_barrier_ev": 3.312, "hole_barrier_ev": 4.108, "r2scan_gap_at_one_k_point_ev": 0.625}, "mean_of_all_stacks": {"electron_barrier_ev": 2.737, "hole_barrier_ev": 4.68, "percent_with_a_gap": 90.0}, "partly_crystallised": false, "strongest_bragg_peak_of_the_cations": 0.202, "mean_atom_of_the_channel_faces": {"bonds_to_insulator_anions": 2.0, "bonds_to_insulator_cations": 0.062, "bonds_along_the_face": 0.0, "share_with_under_four_bonds": 0.0}, "largest_force_left_ev_angstrom": 0.103, "quench_ps": 13.8, "structure_from_learned_potential": {"lattice_angstrom": [[11.361, 0.0, 0.0], [0.0, 11.361, 0.0], [0.0, 0.0, 32.664]], "sites_fractional": [["Ge", 0.9968, 0.9756, 0.4307], ["Ge", 0.2944, 0.2665, 0.4353], ["Ge", 0.0398, 0.5469, 0.4353], ["Ge", 0.2504, 0.7427, 0.423], ["Ge", 0.4488, 0.9547, 0.4399], ["Ge", 0.7425, 0.2246, 0.435], ["Ge", 0.5019, 0.4811, 0.4425], ["Ge", 0.7914, 0.7674, 0.4351], ["Ge", 0.1339, 0.3767, 0.3979], ["Ge", 0.3838, 0.1166, 0.3909], ["Ge", 0.1279, 0.8733, 0.3842], ["Ge", 0.3924, 0.6147, 0.392], ["Ge", 0.6331, 0.373, 0.3946], ["Ge", 0.8847, 0.1224, 0.3917], ["Ge", 0.6219, 0.8712, 0.3995], ["Ge", 0.8882, 0.6291, 0.3885], ["Ge", 0.006, 0.2557, 0.3506], ["Ge", 0.2527, 0.0053, 0.3463], ["Ge", 0.0012, 0.7518, 0.3439], ["Ge", 0.2538, 0.4972, 0.3498], ["Ge", 0.5056, 0.2504, 0.3488], ["Ge", 0.7464, 0.9984, 0.3512], ["Ge", 0.5074, 0.7507, 0.3499], ["Ge", 0.753, 0.5005, 0.3497], ["Ge", 0.125, 0.125, 0.3043], ["Ge", 0.375, 0.375, 0.3043], ["Ge", 0.125, 0.625, 0.3043], ["Ge", 0.375, 0.875, 0.3043], ["Ge", 0.625, 0.125, 0.3043], ["Ge", 0.875, 0.375, 0.3043], ["Ge", 0.625, 0.625, 0.3043], ["Ge", 0.875, 0.875, 0.3043], ["Ge", 0.0, 0.0, 0.2609], ["Ge", 0.25, 0.25, 0.2609], ["Ge", 0.0, 0.5, 0.2609], ["Ge", 0.25, 0.75, 0.2609], ["Ge", 0.5, 0.0, 0.2609], ["Ge", 0.75, 0.25, 0.2609], ["Ge", 0.5, 0.5, 0.2609], ["Ge", 0.75, 0.75, 0.2609], ["Ge", 0.125, 0.375, 0.2174], ["Ge", 0.375, 0.125, 0.2174], ["Ge", 0.125, 0.875, 0.2174], ["Ge", 0.375, 0.625, 0.2174], ["Ge", 0.625, 0.375, 0.2174], ["Ge", 0.875, 0.125, 0.2174], ["Ge", 0.625, 0.875, 0.2174], ["Ge", 0.875, 0.625, 0.2174], ["Ge", 0.0, 0.25, 0.1739], ["Ge", 0.25, 0.0, 0.1739], ["Ge", 0.0, 0.75, 0.1739], ["Ge", 0.25, 0.5, 0.1739], ["Ge", 0.5, 0.25, 0.1739], ["Ge", 0.75, 0.0, 0.1739], ["Ge", 0.5, 0.75, 0.1739], ["Ge", 0.75, 0.5, 0.1739], ["Ge", 0.125, 0.125, 0.1304], ["Ge", 0.375, 0.375, 0.1304], ["Ge", 0.125, 0.625, 0.1304], ["Ge", 0.375, 0.875, 0.1304], ["Ge", 0.625, 0.125, 0.1304], ["Ge", 0.875, 0.375, 0.1304], ["Ge", 0.625, 0.625, 0.1304], ["Ge", 0.875, 0.875, 0.1304], ["Ge", 0.0011, 0.0001, 0.0855], ["Ge", 0.2418, 0.2562, 0.088], ["Ge", 0.9941, 0.5078, 0.0869], ["Ge", 0.2447, 0.7537, 0.0885], ["Ge", 0.4982, 0.0062, 0.0904], ["Ge", 0.742, 0.2571, 0.0843], ["Ge", 0.5043, 0.5014, 0.0855], ["Ge", 0.7481, 0.7558, 0.0852], ["Ge", 0.1167, 0.3826, 0.0445], ["Ge", 0.377, 0.1369, 0.0498], ["Ge", 0.131, 0.8771, 0.0418], ["Ge", 0.3828, 0.6436, 0.0477], ["Ge", 0.6269, 0.3909, 0.0351], ["Ge", 0.8794, 0.1356, 0.0451], ["Ge", 0.6403, 0.9091, 0.0473], ["Ge", 0.885, 0.6398, 0.0405], ["Ge", 0.9726, 0.2821, 0.0001], ["Ge", 0.2775, 0.9969, 0.0066], ["Ge", 0.0371, 0.736, 0.993], ["Ge", 0.2649, 0.5019, 0.01], ["Ge", 0.4574, 0.2839, 0.0028], ["Ge", 0.7827, 0.0157, 0.9935], ["Ge", 0.4884, 0.8026, 0.0112], ["Ge", 0.7808, 0.513, 0.9916], ["O", 0.3147, 0.7283, 0.7307], ["Si", 0.3709, 0.3014, 0.651], ["O", 0.1032, 0.9021, 0.8396], ["O", 0.6194, 0.665, 0.5478], ["Ta", 0.4902, 0.9561, 0.8627], ["O", 0.3913, 0.9288, 0.6445], ["Ta", 0.5165, 0.6694, 0.9219], ["Si", 0.7319, 0.6114, 0.6595], ["Si", 0.869, 0.5982, 0.5083], ["O", 0.7089, 0.6464, 0.707], ["O", 0.0201, 0.169, 0.7117], ["O", 0.0262, 0.3769, 0.7754], ["O", 0.3823, 0.3867, 0.4523], ["O", 0.3715, 0.1604, 0.6462], ["Si", 0.6172, 0.3935, 0.8983], ["O", 0.6134, 0.8825, 0.8362], ["Si", 0.6584, 0.1401, 0.5001], ["O", 0.7887, 0.8492, 0.8999], ["O", 0.0124, 0.2244, 0.9531], ["Si", 0.4425, 0.0509, 0.6259], ["O", 0.148, 0.5179, 0.8248], ["O", 0.3319, 0.3244, 0.6973], ["O", 0.3564, 0.6341, 0.931], ["O", 0.8608, 0.9138, 0.8284], ["Ta", 0.0166, 0.1978, 0.5851], ["O", 0.7961, 0.3171, 0.7345], ["Ta", 0.4691, 0.2737, 0.8174], ["Ta", 0.1183, 0.1265, 0.9236], ["Si", 0.6149, 0.3915, 0.6165], ["O", 0.4333, 0.5292, 0.7132], ["O", 0.6216, 0.2809, 0.7906], ["O", 0.1372, 0.103, 0.7966], ["Si", 0.7553, 0.9615, 0.5654], ["O", 0.8559, 0.6534, 0.8632], ["Ta", 0.7621, 0.7907, 0.8434], ["Si", 0.1028, 0.9944, 0.5207], ["O", 0.3356, 0.9022, 0.849], ["O", 0.1846, 0.5091, 0.9056], ["O", 0.4876, 0.8218, 0.901], ["O", 0.3379, 0.8447, 0.4509], ["O", 0.8766, 0.3934, 0.9822], ["O", 0.8683, 0.8762, 0.5653], ["O", 0.6871, 0.269, 0.6113], ["Si", 0.9781, 0.5396, 0.6769], ["O", 0.4666, 0.7527, 0.597], ["O", 0.4293, 0.0519, 0.5773], ["Si", 0.586, 0.1538, 0.9377], ["O", 0.194, 0.7494, 0.8922], ["O", 0.9597, 0.5204, 0.4807], ["O", 0.3524, 0.393, 0.9865], ["O", 0.1652, 0.1657, 0.6039], ["O", 0.0767, 0.0254, 0.4731], ["Si", 0.1282, 0.7165, 0.6432], ["Si", 0.6343, 0.529, 0.5339], ["O", 0.6515, 0.271, 0.9206], ["O", 0.4641, 0.1121, 0.83], ["O", 0.9766, 0.7869, 0.9462], ["O", 0.6437, 0.8812, 0.5767], ["O", 0.6851, 0.4806, 0.6469], ["Si", 0.769, 0.5843, 0.894], ["O", 0.0048, 0.0764, 0.5465], ["O", 0.7587, 0.2446, 0.4894], ["O", 0.2919, 0.1802, 0.4785], ["Si", 0.6689, 0.6381, 0.755], ["O", 0.1208, 0.7054, 0.7668], ["O", 0.9875, 0.5616, 0.7254], ["O", 0.824, 0.3803, 0.8105], ["O", 0.952, 0.3992, 0.673], ["O", 0.0255, 0.3362, 0.8532], ["O", 0.7895, 0.5919, 0.9435], ["Ta", 0.1795, 0.3914, 0.864], ["O", 0.9738, 0.9697, 0.7637], ["O", 0.5356, 0.693, 0.7542], ["O", 0.1954, 0.0911, 0.9752], ["O", 0.2009, 0.9809, 0.9071], ["O", 0.5631, 0.7111, 0.9737], ["O", 0.7242, 0.032, 0.5235], ["Si", 0.3953, 0.7876, 0.6376], ["O", 0.786, 0.6868, 0.4812], ["O", 0.8732, 0.6112, 0.6549], ["O", 0.5612, 0.5076, 0.4917], ["O", 0.8913, 0.8782, 0.4516], ["Si", 0.3584, 0.4213, 0.7314], ["O", 0.6491, 0.6651, 0.8815], ["O", 0.2335, 0.0282, 0.5336], ["O", 0.2713, 0.3639, 0.6223], ["O", 0.0946, 0.3366, 0.5658], ["O", 0.7746, 0.8565, 0.9823], ["O", 0.4582, 0.9994, 0.4905], ["Si", 0.9832, 0.7925, 0.5629], ["O", 0.8928, 0.0086, 0.9513], ["Si", 0.2084, 0.8817, 0.872], ["Si", 0.9495, 0.3133, 0.8115], ["Si", 0.225, 0.2912, 0.5836], ["Si", 0.6053, 0.7484, 0.5872], ["O", 0.1993, 0.2497, 0.9008], ["Si", 0.8598, 0.87, 0.9414], ["Ta", 0.0963, 0.0511, 0.7463], ["O", 0.2655, 0.7321, 0.6321], ["O", 0.738, 0.7128, 0.7904], ["Ta", 0.1001, 0.5331, 0.7692], ["O", 0.0453, 0.7718, 0.6074], ["O", 0.4697, 0.729, 0.675], ["O", 0.4629, 0.2007, 0.957], ["O", 0.095, 0.5786, 0.6514], ["O", 0.553, 0.4966, 0.9249], ["O", 0.3817, 0.8932, 0.985], ["O", 0.7796, 0.0611, 0.6003], ["Si", 0.1838, 0.7827, 0.7312], ["O", 0.5906, 0.4469, 0.5717], ["O", 0.495, 0.3599, 0.6402], ["Ta", 0.3817, 0.116, 0.5251], ["O", 0.5551, 0.0563, 0.9033], ["O", 0.0071, 0.0849, 0.8802], ["O", 0.2322, 0.4808, 0.7434], ["O", 0.2012, 0.9257, 0.736], ["O", 0.9236, 0.1733, 0.8078], ["O", 0.5299, 0.3614, 0.8609], ["O", 0.1112, 0.7779, 0.688], ["O", 0.7753, 0.5072, 0.5285], ["Ta", 0.8914, 0.2551, 0.6914], ["Si", 0.7001, 0.1385, 0.6316], ["O", 0.6812, 0.7036, 0.6264], ["O", 0.6382, 0.109, 0.45], ["O", 0.6705, 0.4986, 0.7665], ["O", 0.5787, 0.0701, 0.6393], ["O", 0.7407, 0.4493, 0.8828], ["O", 0.542, 0.1914, 0.5211], ["O", 0.9429, 0.6683, 0.543], ["O", 0.1473, 0.6533, 0.4515], ["O", 0.4161, 0.3517, 0.7686], ["Si", 0.4386, 0.6716, 0.7187], ["Ta", 0.9892, 0.0234, 0.8275], ["O", 0.7634, 0.1558, 0.6759], ["Si", 0.216, 0.64, 0.9223], ["O", 0.6639, 0.098, 0.9738], ["O", 0.0753, 0.859, 0.5328], ["O", 0.935, 0.2125, 0.6325], ["Si", 0.7252, 0.3691, 0.7751], ["O", 0.326, 0.2635, 0.5524], ["O", 0.1544, 0.6442, 0.969], ["O", 0.3112, 0.3322, 0.837]]}, "structure_after_r2scan": {"lattice_angstrom": [[11.361, 0.0, 0.0], [0.0, 11.361, 0.0], [0.0, 0.0, 32.664]], "sites_fractional": [["Ge", 0.9956, 0.9672, 0.4279], ["Ge", 0.2929, 0.2597, 0.4335], ["Ge", 0.0408, 0.5421, 0.4335], ["Ge", 0.2504, 0.7361, 0.4219], ["Ge", 0.4488, 0.9469, 0.4378], ["Ge", 0.7438, 0.219, 0.4332], ["Ge", 0.4996, 0.4725, 0.4402], ["Ge", 0.7911, 0.7619, 0.4327], ["Ge", 0.1334, 0.3716, 0.3978], ["Ge", 0.3843, 0.1115, 0.3905], ["Ge", 0.1292, 0.8669, 0.3829], ["Ge", 0.3935, 0.6104, 0.3912], ["Ge", 0.6347, 0.368, 0.3939], ["Ge", 0.8861, 0.1181, 0.3908], ["Ge", 0.6215, 0.865, 0.3992], ["Ge", 0.8903, 0.6256, 0.3872], ["Ge", 0.0048, 0.2544, 0.3496], ["Ge", 0.2516, 0.0038, 0.3456], ["Ge", 1.0, 0.7499, 0.3425], ["Ge", 0.2525, 0.4946, 0.3495], ["Ge", 0.5042, 0.2476, 0.3483], ["Ge", 0.7449, 0.9956, 0.3507], ["Ge", 0.5056, 0.7487, 0.3488], ["Ge", 0.7523, 0.4993, 0.3487], ["Ge", 0.125, 0.125, 0.3043], ["Ge", 0.375, 0.375, 0.3043], ["Ge", 0.125, 0.625, 0.3043], ["Ge", 0.375, 0.875, 0.3043], ["Ge", 0.625, 0.125, 0.3043], ["Ge", 0.875, 0.375, 0.3043], ["Ge", 0.625, 0.625, 0.3043], ["Ge", 0.875, 0.875, 0.3043], ["Ge", 0.0, 0.0, 0.2609], ["Ge", 0.25, 0.25, 0.2609], ["Ge", 0.0, 0.5, 0.2609], ["Ge", 0.25, 0.75, 0.2609], ["Ge", 0.5, 0.0, 0.2609], ["Ge", 0.75, 0.25, 0.2609], ["Ge", 0.5, 0.5, 0.2609], ["Ge", 0.75, 0.75, 0.2609], ["Ge", 0.125, 0.375, 0.2174], ["Ge", 0.375, 0.125, 0.2174], ["Ge", 0.125, 0.875, 0.2174], ["Ge", 0.375, 0.625, 0.2174], ["Ge", 0.625, 0.375, 0.2174], ["Ge", 0.875, 0.125, 0.2174], ["Ge", 0.625, 0.875, 0.2174], ["Ge", 0.875, 0.625, 0.2174], ["Ge", 0.0, 0.25, 0.1739], ["Ge", 0.25, 0.0, 0.1739], ["Ge", 0.0, 0.75, 0.1739], ["Ge", 0.25, 0.5, 0.1739], ["Ge", 0.5, 0.25, 0.1739], ["Ge", 0.75, 0.0, 0.1739], ["Ge", 0.5, 0.75, 0.1739], ["Ge", 0.75, 0.5, 0.1739], ["Ge", 0.125, 0.125, 0.1304], ["Ge", 0.375, 0.375, 0.1304], ["Ge", 0.125, 0.625, 0.1304], ["Ge", 0.375, 0.875, 0.1304], ["Ge", 0.625, 0.125, 0.1304], ["Ge", 0.875, 0.375, 0.1304], ["Ge", 0.625, 0.625, 0.1304], ["Ge", 0.875, 0.875, 0.1304], ["Ge", 0.9983, 0.0005, 0.085], ["Ge", 0.2406, 0.2559, 0.0877], ["Ge", 0.9939, 0.5052, 0.0869], ["Ge", 0.2416, 0.7555, 0.0885], ["Ge", 0.4938, 0.0106, 0.0901], ["Ge", 0.7413, 0.2569, 0.084], ["Ge", 0.5017, 0.5023, 0.0852], ["Ge", 0.7506, 0.7527, 0.0856], ["Ge", 0.1105, 0.3772, 0.043], ["Ge", 0.3705, 0.1358, 0.0471], ["Ge", 0.1267, 0.8745, 0.0403], ["Ge", 0.3709, 0.6368, 0.0473], ["Ge", 0.6204, 0.3895, 0.0341], ["Ge", 0.8704, 0.1284, 0.0431], ["Ge", 0.619, 0.8885, 0.0489], ["Ge", 0.882, 0.6328, 0.0396], ["Ge", 0.966, 0.274, 0.9993], ["Ge", 0.2726, 0.9925, 0.0043], ["Ge", 0.0351, 0.7242, 0.9926], ["Ge", 0.2509, 0.5034, 0.0072], ["Ge", 0.4487, 0.2881, 0.0011], ["Ge", 0.7402, 0.0018, 0.0036], ["Ge", 0.4732, 0.7886, 0.0091], ["Ge", 0.7771, 0.505, 0.9916], ["O", 0.3049, 0.7066, 0.7271], ["Si", 0.3613, 0.2839, 0.6483], ["O", 0.1004, 0.8867, 0.8343], ["O", 0.6181, 0.6502, 0.5463], ["Ta", 0.483, 0.9488, 0.8614], ["O", 0.3858, 0.9122, 0.6423], ["Ta", 0.5107, 0.6602, 0.9199], ["Si", 0.7213, 0.6041, 0.6573], ["Si", 0.8644, 0.5886, 0.5052], ["O", 0.7047, 0.6416, 0.705], ["O", 0.0166, 0.156, 0.7053], ["O", 0.0045, 0.3675, 0.7691], ["O", 0.3732, 0.3868, 0.4485], ["O", 0.3611, 0.1433, 0.6419], ["Si", 0.6152, 0.3859, 0.8929], ["O", 0.6124, 0.8776, 0.8376], ["Si", 0.655, 0.1305, 0.4968], ["O", 0.8056, 0.8541, 0.8965], ["O", 0.0076, 0.2177, 0.953], ["Si", 0.4366, 0.0342, 0.6234], ["O", 0.1485, 0.4887, 0.8174], ["O", 0.3325, 0.3002, 0.6958], ["O", 0.35, 0.6205, 0.928], ["O", 0.8573, 0.9004, 0.8208], ["Ta", 0.0068, 0.1896, 0.579], ["O", 0.7851, 0.304, 0.7279], ["Ta", 0.4601, 0.2625, 0.8141], ["Ta", 0.0916, 0.0968, 0.9228], ["Si", 0.6049, 0.381, 0.6153], ["O", 0.4248, 0.5095, 0.7114], ["O", 0.6007, 0.2689, 0.7799], ["O", 0.1344, 0.087, 0.7892], ["Si", 0.7469, 0.9504, 0.5608], ["O", 0.8541, 0.6479, 0.8628], ["Ta", 0.7615, 0.7846, 0.8418], ["Si", 0.1006, 0.9835, 0.5172], ["O", 0.3314, 0.8882, 0.8471], ["O", 0.1728, 0.4956, 0.901], ["O", 0.4801, 0.811, 0.8998], ["O", 0.3352, 0.8413, 0.4491], ["O", 0.8697, 0.385, 0.9815], ["O", 0.8623, 0.8683, 0.5625], ["O", 0.6796, 0.2595, 0.614], ["Si", 0.9679, 0.5264, 0.6718], ["O", 0.4597, 0.7396, 0.5934], ["O", 0.4292, 0.0342, 0.5747], ["Si", 0.5775, 0.1495, 0.936], ["O", 0.1858, 0.735, 0.8897], ["O", 0.9575, 0.5127, 0.4781], ["O", 0.345, 0.3979, 0.9843], ["O", 0.1509, 0.1513, 0.6004], ["O", 0.082, 0.0142, 0.4692], ["Si", 0.1196, 0.7034, 0.6391], ["Si", 0.6316, 0.515, 0.5317], ["O", 0.6426, 0.2615, 0.9152], ["O", 0.4612, 0.0998, 0.8281], ["O", 0.9717, 0.761, 0.9457], ["O", 0.6362, 0.8687, 0.5718], ["O", 0.6654, 0.4758, 0.646], ["Si", 0.7666, 0.579, 0.8937], ["O", 0.9999, 0.0662, 0.541], ["O", 0.7573, 0.2344, 0.4881], ["O", 0.2959, 0.1767, 0.4779], ["Si", 0.662, 0.6279, 0.7527], ["O", 0.1114, 0.6901, 0.7633], ["O", 0.9778, 0.552, 0.7199], ["O", 0.8034, 0.352, 0.8062], ["O", 0.9443, 0.3859, 0.6678], ["O", 0.0114, 0.323, 0.8466], ["O", 0.7826, 0.5824, 0.9435], ["Ta", 0.1673, 0.367, 0.8624], ["O", 0.9729, 0.9539, 0.7559], ["O", 0.5266, 0.6773, 0.7508], ["O", 0.1961, 0.0816, 0.9705], ["O", 0.1909, 0.9653, 0.9035], ["O", 0.5543, 0.7009, 0.9725], ["O", 0.7201, 0.018, 0.5181], ["Si", 0.3877, 0.7711, 0.6342], ["O", 0.7822, 0.6777, 0.4782], ["O", 0.8613, 0.5963, 0.6501], ["O", 0.5553, 0.4965, 0.4902], ["O", 0.8876, 0.8745, 0.4498], ["Si", 0.3432, 0.4048, 0.7284], ["O", 0.6497, 0.6639, 0.8822], ["O", 0.2312, 0.0165, 0.5309], ["O", 0.2554, 0.3462, 0.6224], ["O", 0.0926, 0.3246, 0.5612], ["O", 0.7947, 0.8788, 0.9768], ["O", 0.4601, 0.9897, 0.4887], ["Si", 0.9764, 0.7839, 0.5595], ["O", 0.9646, 0.9896, 0.9415], ["Si", 0.2015, 0.8669, 0.8685], ["Si", 0.9351, 0.2973, 0.8054], ["Si", 0.2176, 0.2758, 0.582], ["Si", 0.5989, 0.7372, 0.5843], ["O", 0.167, 0.2309, 0.897], ["Si", 0.8832, 0.8747, 0.937], ["Ta", 0.0955, 0.0352, 0.7386], ["O", 0.2573, 0.7178, 0.6279], ["O", 0.7264, 0.7011, 0.7898], ["Ta", 0.0898, 0.5171, 0.7644], ["O", 0.0382, 0.7645, 0.6041], ["O", 0.4596, 0.7076, 0.6712], ["O", 0.4586, 0.2024, 0.9563], ["O", 0.0836, 0.566, 0.6455], ["O", 0.546, 0.4864, 0.9192], ["O", 0.3771, 0.8878, 0.983], ["O", 0.7647, 0.0526, 0.595], ["Si", 0.1757, 0.7651, 0.7275], ["O", 0.5906, 0.4311, 0.5693], ["O", 0.4801, 0.3482, 0.6352], ["Ta", 0.3807, 0.1038, 0.5234], ["O", 0.5381, 0.0468, 0.9043], ["O", 0.0012, 0.0771, 0.8705], ["O", 0.2131, 0.4634, 0.7332], ["O", 0.2, 0.907, 0.7315], ["O", 0.9192, 0.1567, 0.7986], ["O", 0.538, 0.3552, 0.8527], ["O", 0.1032, 0.7623, 0.6842], ["O", 0.7722, 0.4947, 0.5246], ["Ta", 0.886, 0.2401, 0.6862], ["Si", 0.6925, 0.124, 0.6299], ["O", 0.6723, 0.6992, 0.6248], ["O", 0.6348, 0.106, 0.4465], ["O", 0.6664, 0.4874, 0.7621], ["O", 0.5707, 0.0569, 0.6387], ["O", 0.7405, 0.4446, 0.8809], ["O", 0.5405, 0.1811, 0.5193], ["O", 0.9356, 0.6589, 0.5406], ["O", 0.1456, 0.6496, 0.4505], ["O", 0.3857, 0.3434, 0.7695], ["Si", 0.4298, 0.6522, 0.7155], ["Ta", 0.9887, 0.0101, 0.8199], ["O", 0.7645, 0.13, 0.6728], ["Si", 0.2102, 0.6231, 0.9186], ["O", 0.6647, 0.098, 0.9704], ["O", 0.0691, 0.8486, 0.5291], ["O", 0.9229, 0.2041, 0.626], ["Si", 0.7118, 0.353, 0.7681], ["O", 0.3254, 0.2472, 0.5538], ["O", 0.1555, 0.6229, 0.968], ["O", 0.3103, 0.3123, 0.841]]}, "definitions": "The barrier for holes is the channel's valence edge less the insulator's, and that for electrons is the insulator's conduction edge less the channel's. By our own rule, the glass's valence edge passes over one filled level for every 20 anions, which in oxides usually puts it 0.2 to 0.7 eV under the highest, and with nitrogen can put it further. Its conduction edge passes over up to as many empty levels that are spread over fewer than ten atoms.", "run_times": ["r²SCAN and HSE06 on the channel's crystal in our DFT code (8 atoms): 44 s on 16 vCPUs (Intel Xeon).", "melt, quench and vibrations of the glass with PET-MAD, 6 runs (107 atoms): 2,480 to 3,565 s each on 4 vCPUs (AMD EPYC).", "r²SCAN relaxation of the glass in our DFT code, 6 runs (107 atoms): 156 to 542 s each on 16 vCPUs (Intel Xeon).", "levels of the glass in our DFT code, once with HSE06 and twice with dielectric-dependent PBE0, 6 runs (107 atoms): 221 to 719 s each on 16 vCPUs (AMD EPYC, Intel Xeon).", "melt and quench of the insulator on the channel with PET-MAD, 10 runs (230 atoms): 543 to 1,361 s each on 16 vCPUs (AMD EPYC, Intel Xeon).", "r²SCAN relaxation of the stack in our DFT code, 10 runs (230 atoms): 227 to 600 s each on 16 vCPUs (AMD EPYC, Intel Xeon)."]}